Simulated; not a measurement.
{"formula": "RhPt6Sb", "space_group": "P4/mmm", "property": "magnetocrystalline anisotropy and orbital moments", "method": {"name": "r²SCAN with spin–orbit coupling, in the projected form, by second variation, summed by tetrahedra", "program": "dft", "known_error": "On 20 ferromagnetic metals in our tests, given their measured structures and orders, it had the measured easy direction for 16 and the anisotropy constant within a factor of two for 10, but another order can reverse its sign. r²SCAN has no unique form for spins that can tilt. On 60 random magnets with small cells, in the DFT code but with smearing, older PAW data and coarser k-meshes, the spin–orbit part in its multicollinear form, which we trust less, differed from the projected form's by a median of 21%, and had the other sign for 6. In the projected form, second variation came within 10% of self-consistent runs for 56 of the 58 of those that had both."}, "notes": ["With so heavy an element, second variation can be a third off a self-consistent result.", "The anisotropy is for 0 K, and includes the dipolar energy. We haven't tested the orbital moments against measurements.", "An element's sites are numbered as they come in the structure.", "The remaining notes are on the crystal's structure and ground state.", "The magnetic orders were compared without spin–orbit coupling, which is strong on Rh, and can change which is lowest.", "r²SCAN can give a metal moments that are too large, or that the real one lacks, and can choose the wrong order."], "caution": "The crystal's structure or ground state is in some doubt; see the notes after the results.", "values": {"anisotropy_constant_MJ_per_m3": -4.36, "anisotropy_energy_meV_per_magnetic_atom": -3.4, "easy_plane_at_right_angles_to": "c", "direction_is_clear_of_the_k_point_error": true, "orbital_moments_μB": {"spins along c": {"Rh": 0.044, "Pt1": 0.074, "Pt3": 0.058}, "spins along a": {"Rh": 0.057, "Pt1": 0.082, "Pt3": 0.055}}}, "structure": {"cell": {"a": 3.989, "c": 7.951}, "sites": [["Rh", "1a", 0, 0, 0], ["Pt", "1c", 0.5, 0.5, 0], ["Pt", "1d", 0.5, 0.5, 0.5], ["Pt", "4i", 0, 0.5, 0.2425], ["Sb", "1b", 0, 0, 0.5]], "relaxed_in": "r²SCAN", "starting_structure": "a calculated one from the Alexandria database"}, "ground_state": {"method": "r²SCAN", "program": "dft", "energy_above_hull_meV_per_atom": 93, "magnetic_order": "antiferromagnetic", "kind_of_order_is_decided_in_this_method": false}, "notes_on_the_results": {"notes": ["In the calculated order, spins are parallel out to 5.64 Å, and opposed in all of the Rh–Rh pairs at 7.95 Å and in none at 7.98 Å. The real crystal's pattern can be another.", "Spin–orbit coupling is added to the collinear state by second variation. In r²SCAN the spin moments within atomic spheres are Rh ±1.20, Pt1 ±0.33, Pt3 ±0.26 μB. The magnetic atoms are taken to be those of Rh.", "The spins lie in the plane at right angles to c. Along c they cost 3.44 meV per magnetic atom more, so K = −4.36 MJ/m³, to within about 0.80 from the k-points and how they are summed.", "In meV per magnetic atom, the energy along a less that along c is made of −2.15 from spin–orbit coupling in second variation with smearing, −1.27 from removing the smearing and −0.02 from the dipolar fields between the atoms (without a sample's shape). Half the change in each element's spin–orbit energy is Rh +0.72, Pt −0.83, Sb +0.05. That splits what two elements cause together equally between them, and would add up to the first part if second order were exact. Here the shares add up to −0.06, which is far from it, so they are at best a rough guide to which element causes the anisotropy.", "Orbital moments are means over a site's atoms, projected on orthogonalised (Löwdin) atomic orbitals, in second variation, and positive where parallel to the atom's spin.", "The dipolar part is summed over the spin density of the run without spin–orbit coupling. It leaves out each atom's field on itself, taking an atom to be all the points that lie nearest to it.", "In its projected form, r²SCAN sees the spin density only along the direction that is being tested, so a tilt of the spins away from that direction has no exchange field.", "By the DFT code's own check, second variation's spin–orbit part may be off even in sign, through terms of higher order in the coupling or too coarse a k-mesh.", "The finest k-mesh has 5,400 points. The directions' energies are summed on it by tetrahedra, which have no smearing but converge more slowly with the k-mesh. The density, the spin and orbital moments and the elements' shares have a Gaussian smearing of 0.1 eV. The PAW data and the cutoff, of 627 eV, are the defaults of the DFT code.", "The remaining notes are on the crystal's structure and ground state.", "The magnetic order is undecided, since the lowest states are too close to rank with confidence."]}, "run_times": {"this_property": ["r²SCAN single point (16 atoms, 200 k-points, spin-polarised): 47 s on 8 vCPUs (Intel Xeon).", "NumPy and SciPy, dipolar sum over the spin density: 10 s on 8 vCPUs (Intel Xeon).", "r²SCAN single point with force-theorem magnetic anisotropy, continued from the converged state, 2 runs (16 atoms, 200 k-points, spin-polarised): 7.0 min (1,600-point k-mesh for the non-self-consistent bands) and 14 min (5,400-point k-mesh for the non-self-consistent bands) on 8 vCPUs (Intel Xeon).", "Together these used 2.9 vCPU-hours."]}}